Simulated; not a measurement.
{"step": "SiH3CH3* → SiH2CH3* + H*", "covered_by": "CO*, 9 in the cell, or 7.8 a nm²", "face": "NiSi₂(111)", "about": "Part of a network of reactions for the thermal atomic layer deposition of NiSi2 on itself. The slab was cut from the crystal at rev-vdW-DF2's lattice (a = 5.437 Å), and is 10.9 Å thick, with its lowest 50% of atoms held and Si outermost. In rev-vdW-DF2 it had the lowest surface energy of 18 endings of 9 low-index faces that aren't polar, each in its smallest cell, at chemical potentials midway between those of the film's equilibria with its two neighbouring solids. In rev-vdW-DF2's tests of this slab with Cl, CO and an adatom, a finer k-mesh than the energies' moved an energy of adsorption by up to 0.02 eV (2.5%), a wider cell (where the site was the same) by 0.009 eV (1.1%), and more held layers by 0.01 eV (1.2%), where the percentages are of those energies' mean size.", "method": "Plane-wave PAW DFT in our DFT code. rev-vdW-DF2 made the structures and vibrations, from starts that learned potentials proposed, and r²SCAN+rVV10, optB88-vdW and RPBE are single points on those structures. optB88-vdW is close kin to rev-vdW-DF2, so their agreement shows little. RPBE has no dispersion, so it binds large fragments too weakly, to the slab and to each other. A star marks what is adsorbed. Energies are electronic, with no zero-point energy unless they say so. PET-MAD ran with D3 dispersion. The slab is Ni36Si72, with its lowest 54 atoms held, in a cell of 1.15 nm² by 30 Å, with a dipole correction. Its k-mesh is 2×2 shifted for structures and 3×3 shifted for energies, which are extrapolated from a Gaussian smearing of 0.2 eV. Each energy had a search for lower electronic states. rev-vdW-DF2's also tested for a magnet, and the other methods have spin only where it found one. In a bond or a structure the slab's atoms are marked (s) and the layer's (l), and z is from the slab's highest atom under the layer alone. Atoms count as bonded within 1.22 times the sum of their covalent radii plus 0.1 Å, and hollows of different stacking aren't told apart. Wavenumbers are with the slab held still, so by the reduced mass the stretch of a bond to one of its atoms is too low, by up to about half where that atom is much the lighter. The layer is held still too, so the stretch of a heavy atom's bond to one of its light atoms can be several times too low. The layer's copies are spectators, and whatever the equation names is added to them. Every structure has that same count, which stay whole on the slab but are arranged anew, and its energy is taken against the layer alone, as its own search arranged it, which needn't be the lowest way. What is added can squeeze the spectators into the rest of a small cell, which can cost more than on a wide face at this coverage. Only a metal atom that is added, bare or in a complex, may bond to spectators, and not if one of its ligands is their like. Any other bond to one counts as another species, and so as another step. Whether such a layer would form, or last at a process's temperature, isn't tested here. Each reactant and product is at its lowest found, in a cell of its own with the whole layer. But SiH3CH3* was sought by landing the free molecule, so a lower form may lie behind a barrier. A path may pass through such a form, and the values still count from the given one.", "the_layer_alone_in_rev-vdW-DF2": {"copies_by_their_bonds": {"C to 1 Si": 5, "C to 1 Ni and 1 Si": 4}}, "search": "The learned potential PET-MAD began 18 scans and 40 guesses with the bonds half made, tried tops in 96 further arrangements of the spectators, and refined the lowest. DFT tried 3 of its lowest paths, and a lower one may exist. Moves between sites, of the spectators too, are taken to be faster than the step.", "known_errors": ["Against 15 barriers of small molecules on Ru, Rh, Ir and NiAl, derived from measurements (three are those of functionals that match molecular beams, one of them RPBE), the mean absolute error was 0.41 eV (46% of the mean size) in rev-vdW-DF2, 0.50 (55%) in r²SCAN+rVV10, 0.35 (39%) in optB88-vdW and 0.16 (18%) in RPBE. On average rev-vdW-DF2 put the 7 from the gas 0.56 eV (77%) too low, the 5 splittings on the surface 0.29 eV (31%) too low and the 3 recombinations 0.28 eV (22%) too high. In rev-vdW-DF2, 29 differences between them of over 0.2 eV (0.87 on average) were 58% off, and 86% had the right sign. So rev-vdW-DF2 missed our pass mark (0.2 eV and 25%, with differences under 50% off and 85% right in sign). RPBE met it. Trends between faces are barely tested. No measured case had a halogen, a precursor or a large ligand, or was on Mo or a silicide.", "That check is of clean faces. Among spectators only two values were checked, water's binding among O on Ru and CO's barrier to burning among O on Rh (with 0.44 of a layer, against the measured 0.5), and the mean absolute error was 0.18 eV (20% of the mean size) in rev-vdW-DF2, 0.33 (37%) in r²SCAN+rVV10, 0.18 (21%) in optB88-vdW and 0.27 (30%) in RPBE. These are too few for a pass.", "A lower arrangement may exist. A fragment that is no step's reactant has seldom had such a start.", "Of 161 random states and tops on covered faces, a search twice as long from another seed found one lower by over 0.1 eV for 29 (18%), by 1.12 eV at most, and only a higher one for 25. It found one for 1 of the 2 that had none.", "In 14 random cases with no spin in the narrower cells, VASP's r²SCAN+rVV10 gave the saddles' heights over their two ends within 0.008 eV of this program's on average (1.0% of their mean size), and 0.04 eV at worst."], "outcome": "The top is a saddle that was converged on DFT's forces, with a negative curvature along its mode. DFT relaxations from its two sides gave the structures before and after it. Those could stop at 0.05 eV/Å, so either may be a shelf and no true minimum.", "top_above_the_reactants_eV": {"covered": {"rev-vdW-DF2": 0.52, "r²SCAN+rVV10": 0.51, "optB88-vdW": 0.55, "RPBE": 0.79, "range": "0.28 eV, 47% of their mean size (0.04 eV without RPBE)"}, "clean": {"rev-vdW-DF2": 0.73, "r²SCAN+rVV10": 0.67, "optB88-vdW": 0.81, "RPBE": 0.88}}, "top_above_the_free_molecule_eV": {"covered": {"r²SCAN+rVV10": 0.13, "optB88-vdW": 0.03, "RPBE": 1.16, "signs": "too near zero to tell"}, "clean": {"rev-vdW-DF2": 0.46, "r²SCAN+rVV10": 0.4, "optB88-vdW": 0.47, "RPBE": 1.02}}, "top_above_the_products_eV": {"covered": {"rev-vdW-DF2": 1.11, "r²SCAN+rVV10": 1.41, "optB88-vdW": 1.08, "RPBE": 1.04, "range": "0.37 eV, 32% of their mean size (0.33 eV without RPBE)"}, "clean": {"rev-vdW-DF2": 1.48, "r²SCAN+rVV10": 1.65, "optB88-vdW": 1.54, "RPBE": 1.49}}, "reaction_energy_eV": {"covered": {"r²SCAN+rVV10": -0.9, "optB88-vdW": -0.53, "RPBE": -0.26, "signs": "agree"}, "clean": {"rev-vdW-DF2": -0.75, "r²SCAN+rVV10": -0.98, "optB88-vdW": -0.73, "RPBE": -0.61}}, "rise_of_the_top_from_the_clean_face_eV": {"r²SCAN+rVV10": -0.27, "optB88-vdW": -0.44, "RPBE": 0.13, "signs": "differ, but only by RPBE's"}, "rates": {"about": "By transition-state theory, at kT/h over the highest in free energy of the top and the two sides, with no tunnelling, diffusion or count of equivalent paths. Where two fragments meet, a constant is per site, and is to be multiplied by both coverages. The adsorbate's atoms vibrate harmonically on a rigid slab, with imaginary modes and those under 50 cm⁻¹ raised to that, which understates the entropy of what is loosely bound. They leave out the layer's own vibrations and the entropy of its arrangements.", "°C": [200, 300, 400], "forward": {"rev-vdW-DF2_zero_point_change_to_the_top_eV": -0.06, "rev-vdW-DF2_prefactor_over_the_top_at_300_°C_per_s": "1.9e+11", "log10_rate_constant_per_s": {"rev-vdW-DF2": [6.4, 7.3, 7.9], "r²SCAN+rVV10": [6.5, 7.3, 7.9], "optB88-vdW": [6.1, 7.0, 7.6], "RPBE": [3.5, 4.9, 5.8], "range": [3.0, 2.4, 2.1], "range_without_RPBE": [0.4, 0.3, 0.3]}}, "backward": {"rev-vdW-DF2_zero_point_change_to_the_top_eV": -0.07, "rev-vdW-DF2_prefactor_over_the_top_at_300_°C_per_s": "6.5e+12", "log10_rate_constant_per_s": {"rev-vdW-DF2": [1.8, 3.7, 5.1], "r²SCAN+rVV10": [-1.5, 1.0, 2.8], "optB88-vdW": [2.1, 4.0, 5.3], "RPBE": [2.4, 4.3, 5.6], "range": [3.9, 3.3, 2.8], "range_without_RPBE": [3.6, 3.0, 2.5]}}, "from_the_gas": {"about": "Of an ideal gas that is trapped at every collision, and then either leaves or takes this step, on 15 sites a nm². It assumes a free way to where the path begins, which may be a ready hole in the layer, so the real chance may be orders of magnitude lower.", "collisions_per_site_and_s_at_10_Pa": [12000.0, 11000.0, 10000.0], "log10_chance_per_collision_if_the_way_in_is_free": {"rev-vdW-DF2": [-5.1, -4.8, -4.5], "r²SCAN+rVV10": [-5.2, -4.8, -4.6], "optB88-vdW": [-4.1, -3.9, -3.8], "RPBE": [-16.1, -13.9, -12.3], "range": [12.0, 10.0, 8.5], "range_without_RPBE": [1.1, 0.9, 0.8]}}}, "in_rev-vdW-DF2": {"apart": {"SiH3CH3*": "it lies clear of the slab", "SiH2CH3*": "Si to 1 Si", "H*": "H to 1 Si"}, "along_the_path": {"before": {"eV_against_the_top_on_the_structures_mesh": -0.51, "parting_Si5–H7_Å": 1.5, "bonded": "it lies clear of the slab"}, "top": {"eV_against_the_top_on_the_structures_mesh": 0.0, "parting_Si5–H7_Å": 1.71, "bonded": "Si to 1 Si; H to 1 Si"}, "after": {"eV_against_the_top_on_the_structures_mesh": -0.85, "parting_Si5–H7_Å": 2.7, "bonded": "Si to 1 Si; H to 1 Si"}}, "at_the_top": {"bonds_to_the_slab_Å": {"Si5–Si(s)": [2.82], "H7–Si(s)": [1.73]}, "own_bonds_Å": {"C1–H2": 1.1, "C1–H3": 1.1, "C1–H4": 1.1, "C1–Si5": 1.87, "Si5–H6": 1.5, "Si5–H7": 1.71, "Si5–H8": 1.5}, "bader_charge_e": -0.09, "bader_charges_e": {"C1": -0.73, "H2": 0.04, "H3": 0.05, "H4": 0.01, "Si5": 2.39, "H6": -0.63, "H7": -0.59, "H8": -0.62}, "work_function_eV": {"the_layer_alone": 5.31, "with_it": 5.1}, "wavenumbers_cm-1": "284i 86 109 129 164 196 324 471 564 634 688 803 821 864 959 1234 1287 1391 1402 2105 2113 2942 3015 3034", "to_the_nearest_spectators_Å": ["H3–O(l) 2.52", "H6–O(l) 2.81", "H7–O(l) 2.96"], "structure_Å": "C1 0.00 0.00 2.85; H2 0.09 -0.50 3.82; H3 -0.78 0.77 2.92; H4 -0.32 -0.75 2.11; Si5 1.65 0.78 2.46; H6 2.83 -0.14 2.61; H7 1.33 2.03 1.34; H8 1.92 1.86 3.47; Si(s) 1.96 -0.08 -0.21; Si(s) 0.39 2.74 0.07; O(l) -3.09 1.10 1.98; O(l) 5.61 0.22 2.61; O(l) 1.77 4.89 1.97"}}, "notes": ["The two faces' tops are bound in unlike ways, so their difference includes a change of path.", "In RPBE the reactant lies above the free molecule at this structure, so barriers and rates from that state mean little there."], "doubts": ["Some of these results are doubtful; see the notes after them."], "notes_on_the_results": {"doubts": ["In rev-vdW-DF2 3 of 6 starts of SiH3CH3* didn't stay as they were. The lowest of those bonded to a spectator, or changed or pushed off one, 0.57 eV below the given state, which may be short-lived.", "SiH2CH3*, with the layer, moves an atom of the slab by about 0.87 Å, so it doesn't simply lie on the face as that was cut.", "In rev-vdW-DF2 1 of 5 starts of SiH2CH3* didn't stay as they were. The lowest of those bonded to a spectator, or changed or pushed off one, 0.41 eV below the given state, which may be short-lived.", "The top, with the layer, moves an atom of the slab by about 0.8 Å, so it doesn't simply lie on the face as that was cut.", "The layer itself may not last. In rev-vdW-DF2 a structure of it in which two copies came within bonding distance lay 0.56 eV lower, and was set aside."]}, "run_times": ["a search for a fragment's layers with the learned potential PET-MAD (144 atoms): 4,482 s on 16 vCPUs (AMD EPYC).", "anneals by molecular dynamics, and relaxations with a learned potential, and not DFT (126 atoms): 130 s on one shared H100.", "relaxations with a learned potential, and not DFT (126 atoms): 2 s on one shared H100.", "rev-vdW-DF2 relaxation of a slab in our DFT code, 5 runs (126 atoms): 188 to 413 s each on 16 vCPUs (AMD EPYC).", "rev-vdW-DF2 single point on a slab in our DFT code, with a search for lower electronic states, 4 runs (126 to 134 atoms): 54 to 514 s each on 16 vCPUs (AMD EPYC, Intel Xeon).", "a search for a fragment's poses with the learned potential PET-MAD (116 atoms): 370 s on 16 vCPUs (AMD EPYC).", "a search for a step's saddles with the learned potential PET-MAD, 2 runs (116 to 134 atoms): 1,552 to 2,812 s each on 16 vCPUs (AMD EPYC).", "a search for a fragment's poses among spectators with the learned potential PET-MAD (134 atoms): 921 s on 16 vCPUs (AMD EPYC).", "rev-vdW-DF2 search for a saddle and its ends in our DFT code, with the learned potential PET-MAD choosing the steps (134 atoms): 876 s on 16 vCPUs (AMD EPYC).", "r²SCAN+rVV10 single point on a slab in our DFT code, with a search for lower electronic states, 2 runs (126 to 134 atoms): 183 to 242 s each on 16 vCPUs (AMD EPYC).", "optB88-vdW single point on a slab in our DFT code, with a search for lower electronic states, 2 runs (126 to 134 atoms): 80 to 225 s each on 16 vCPUs (AMD EPYC, Intel Xeon).", "RPBE single point on a slab in our DFT code, with a search for lower electronic states, 2 runs (126 to 134 atoms): 95 to 224 s each on 16 vCPUs (AMD EPYC, Intel Xeon).", "rev-vdW-DF2 force constants of an adsorbate by finite differences in our DFT code, 2 runs (134 atoms): 391 to 719 s each on 16 vCPUs (AMD EPYC, Intel Xeon)."]}